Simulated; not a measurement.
{"formula": "CsGaTiO4", "space_group": "Cm", "property": "lattice thermal conductivity", "of": {"temperature_K": 300}, "method": {"name": "the phonons' Boltzmann equation by relaxation times, with three-phonon and isotope scattering, and wave-like tunnelling between branches, on forces from r²SCAN", "program": "The DFT code and phono3py 4.13, with our own scripts for the force constants", "known_error": "In our tests near 300 K, some in PBEsol, crystals that were too anharmonic for this method or had imaginary modes came out at 0.3 to 4 times the measured value."}, "notes": ["The crystal is taken as perfectly ordered, and any mixing of its elements on one kind of site, as in a solid solution, would usually lower the conductivity, and greatly if their masses differ widely.", "An element's sites are numbered in the order in which the structure lists them.", "Wavevectors q are in the reciprocal axes of the conventional cell.", "The remaining notes are on the crystal's structure and ground state.", "In a wide-gap oxide of Ti, V, Nb, Ta, Mo or W, the gap in r²SCAN is typically 0 to 15% below the measured edge of absorption, by our tests."], "caution": "Some of these results are doubtful; see the notes after them.", "structure": {"cell": {"a": 11.415, "b": 9.436, "c": 5.694, "beta": 120.33}, "sites": [["Cs", "2a", 0, 0, 0], ["Cs", "2a", 0.4207, 0, 0.9087], ["Ga", "4b", 0.1251, 0.312, 0.6321], ["Ti", "4b", 0.293, 0.3073, 0.3043], ["O", "2a", 0.6005, 0, 0.6004], ["O", "2a", 0.7798, 0, 0.2951], ["O", "4b", 0.171, 0.2374, 0.3896], ["O", "4b", 0.2551, 0.2468, 0.9726], ["O", "4b", 0.4624, 0.2635, 0.5661]], "relaxed_in": "r²SCAN", "starting_structure": "a guess, made by putting other elements into another crystal's structure, and relaxing or resizing it with learned potentials"}, "values": {"conductivity_W_per_m_K": null}, "ground_state": {"method": "r²SCAN", "program": "dft", "energy_above_hull_meV_per_atom": 0, "magnetic_order": "none"}, "notes_on_the_results": {"notes": ["The conductivity isn't settled, since the fitted force constants give imaginary phonons, among them one of 13i cm⁻¹ at the zone-boundary point q = (1, 0, 0) (in the Brillouin zone of Cm), with 49% of its kinetic energy on O (16% on O1 and 12% on O5) and 42% on Cs (41% on Cs1), so the crystal may be unstable at 0 K in this method, though the error from the fit or the k-points can be as large in a soft mode.", "With the imaginary modes simply left out, phono3py gives 0.88 W/(m K) at 300 K, as a mean over directions, with principal values from 0.77 to 0.97. That is by relaxation times and tunnelling, and without four-phonon scattering. It may be far off, and counts as no value. In our test in DFT, five real crystals with modes of up to 110i cm⁻¹ came out at 0.3 to 1.9 times their measured conductivities.", "In its harmonic spectrum, by frozen waves, a mode at Γ or on the zone's boundary is too soft, beside the calculation's noise, to be sure of its frequency or that it's real.", "The remaining notes are on the crystal's structure and ground state.", "The crystal's relaxation moved far from the starting structure."]}, "run_times": {"this_property": ["Drawing of randomly displaced supercells: 2 s on 4 vCPUs (AMD EPYC).", "r²SCAN single point, 60 runs: from 22 s (42 atoms, 6 k-points) to 47 s (42 atoms, 2×2×2 k-mesh) on 4 vCPUs (Intel Xeon), summing to 34 min.", "r²SCAN single point, 86 runs: from 6 s (56 atoms, 6 k-points) to 31 s (70 atoms, 2×2×2 k-mesh) on 16 vCPUs, summing to 20 min.", "r²SCAN DFPT permittivity and Born charges with their ground state (14 atoms, 32 k-points, further k-points of its own for the field's response): 15 s on 16 vCPUs (Intel Xeon).", "phono3py, harmonic phonons, after a fit of force constants to given forces (14 atoms, 450 q-points): 4.8 min on 16 vCPUs (AMD EPYC).", "phono3py, phonon Boltzmann transport by relaxation times with three-phonon scattering, after a fit of force constants to given forces (14 atoms, 450 q-points): 8.2 min on 16 vCPUs (AMD EPYC).", "Together these used 11 vCPU-hours."]}}